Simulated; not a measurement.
{"series": "dissociative adsorption, as the site changes (reaction: PH₃(g) → PH₂* + H*; crystal: 4H-SiC; face: (0001) with bilayer steps; cover of the other sites: H)", "what_changes": "the site", "about": "These values are gathered from the members' own records, and the series may have further members that aren't given here. A pair of members is compared in the methods that have both. The methods disagree on it if two put it in opposite orders, each by more than any stated margin, and it's otherwise too close to tell if one is within that margin. Signs are counted likewise. A percentage is null where the mean size is within the margin. Agreement between methods doesn't show that they're right.", "quantities": [{"quantity": "the barrier from the lowest earlier minimum on the surface to the saddle, in eV", "methods_and_checks": ["Plane-wave PAW DFT on slabs in the DFT code, with no zero-point terms. A learned potential proposed the structures, r²SCAN+rVV10 converged them, and any other method is a single point on those. This sort of step missed our check against measurements. Against 3 measured activation energies of hydrides' and HCl's sticking on Si(001) and Ge(001), with zero-point terms added and the lowest of our mechanisms for each, r²SCAN+rVV10 was off by 0.33 eV on average (98% of their mean size), and too low in each. On the same structures the error was 0.26 eV (77%) in HSE06-D3(BJ), 0.21 eV (62%) in rev-vdW-DF2, 0.19 eV (57%) in RPBE. An apparent activation energy of sticking is only a rough measure of the saddle's energy from the gas. RPBE has no dispersion term, so can put a state that dispersion binds, as it does a large adsorbed molecule, far too high. The methods' agreement is therefore also counted without it."], "members": [{"member": "at an atom of a step's edge and a top atom bonded to it (bare C and bare Si)", "r²SCAN+rVV10": 0.69, "HSE06-D3(BJ)": 0.7, "rev-vdW-DF2": 0.63, "RPBE": 0.65, "ωB97M-V": 0.87}, {"member": "at an atom of a step's edge and the lower terrace's nearest (bare C and bare Si)", "r²SCAN+rVV10": 0.11, "HSE06-D3(BJ)": 0.1, "rev-vdW-DF2": 0.11, "RPBE": 0.12}, {"member": "at two neighbouring atoms of a step's edge (bare C and bare C)", "note": "Its own record lists a doubt.", "r²SCAN+rVV10": 0.11, "HSE06-D3(BJ)": 0.1, "rev-vdW-DF2": 0.06, "RPBE": 0.08, "ωB97M-V": 0.23}], "agreement": {"margin": 0.03, "all methods but RPBE": {"on_each_member's_sign": {"agree": 3, "disagree": 0}, "on_each_pair's_order": {"agree": 2, "disagree": 0, "too_close_to_tell": 1}}, "all methods": {"on_each_member's_sign": {"agree": 3, "disagree": 0}, "on_each_pair's_order": {"agree": 2, "disagree": 0, "too_close_to_tell": 1}}, "HSE06-D3(BJ) against r²SCAN+rVV10": {"on_each_member's_sign": {"agree": 3, "disagree": 0}, "on_each_pair's_order": {"agree": 2, "disagree": 0, "too_close_to_tell": 1}, "mean_difference": -0.00333, "mean_absolute_difference_as_percent_of_the_mean_size": 3.3, "mean_absolute_difference_in_changes_between_members_as_percent_of_their_mean_size": 3.4}, "rev-vdW-DF2 against r²SCAN+rVV10": {"on_each_member's_sign": {"agree": 3, "disagree": 0}, "on_each_pair's_order": {"agree": 2, "disagree": 0, "too_close_to_tell": 1}, "mean_difference": -0.0367, "mean_absolute_difference_as_percent_of_the_mean_size": 12.1, "mean_absolute_difference_in_changes_between_members_as_percent_of_their_mean_size": 10.3}, "ωB97M-V against r²SCAN+rVV10": {"on_each_member's_sign": {"agree": 2, "disagree": 0}, "on_each_pair's_order": {"agree": 1, "disagree": 0}, "mean_difference": 0.15, "mean_absolute_difference_as_percent_of_the_mean_size": 37.5, "mean_absolute_difference_in_changes_between_members_as_percent_of_their_mean_size": 10.3}, "RPBE against r²SCAN+rVV10": {"on_each_member's_sign": {"agree": 3, "disagree": 0}, "on_each_pair's_order": {"agree": 2, "disagree": 0, "too_close_to_tell": 1}, "mean_difference": -0.02, "mean_absolute_difference_as_percent_of_the_mean_size": 8.8, "mean_absolute_difference_in_changes_between_members_as_percent_of_their_mean_size": 8.6}}}, {"quantity": "the largest rise on the whole way from the reactants to the products, any desorption included, in eV", "methods_and_checks": ["Plane-wave PAW DFT on slabs in the DFT code, with no zero-point terms. A learned potential proposed the structures, r²SCAN+rVV10 converged them, and any other method is a single point on those. This sort of step missed our check against measurements. Against 3 measured activation energies of hydrides' and HCl's sticking on Si(001) and Ge(001), with zero-point terms added and the lowest of our mechanisms for each, r²SCAN+rVV10 was off by 0.33 eV on average (98% of their mean size), and too low in each. On the same structures the error was 0.26 eV (77%) in HSE06-D3(BJ), 0.21 eV (62%) in rev-vdW-DF2, 0.19 eV (57%) in RPBE. An apparent activation energy of sticking is only a rough measure of the saddle's energy from the gas. RPBE has no dispersion term, so can put a state that dispersion binds, as it does a large adsorbed molecule, far too high. The methods' agreement is therefore also counted without it."], "members": [{"member": "at an atom of a step's edge and a top atom bonded to it (bare C and bare Si)", "r²SCAN+rVV10": 0.69, "HSE06-D3(BJ)": 0.7, "rev-vdW-DF2": 0.63, "RPBE": 0.65, "ωB97M-V": 0.87}, {"member": "at an atom of a step's edge and the lower terrace's nearest (bare C and bare Si)", "r²SCAN+rVV10": 0.11, "HSE06-D3(BJ)": 0.1, "rev-vdW-DF2": 0.11, "RPBE": 0.12}, {"member": "at two neighbouring atoms of a step's edge (bare C and bare C)", "note": "Its own record lists a doubt.", "r²SCAN+rVV10": 0.11, "HSE06-D3(BJ)": 0.1, "rev-vdW-DF2": 0.06, "RPBE": 0.08, "ωB97M-V": 0.23}], "agreement": {"margin": 0.03, "all methods but RPBE": {"on_each_member's_sign": {"agree": 3, "disagree": 0}, "on_each_pair's_order": {"agree": 2, "disagree": 0, "too_close_to_tell": 1}}, "all methods": {"on_each_member's_sign": {"agree": 3, "disagree": 0}, "on_each_pair's_order": {"agree": 2, "disagree": 0, "too_close_to_tell": 1}}, "HSE06-D3(BJ) against r²SCAN+rVV10": {"on_each_member's_sign": {"agree": 3, "disagree": 0}, "on_each_pair's_order": {"agree": 2, "disagree": 0, "too_close_to_tell": 1}, "mean_difference": -0.00333, "mean_absolute_difference_as_percent_of_the_mean_size": 3.3, "mean_absolute_difference_in_changes_between_members_as_percent_of_their_mean_size": 3.4}, "rev-vdW-DF2 against r²SCAN+rVV10": {"on_each_member's_sign": {"agree": 3, "disagree": 0}, "on_each_pair's_order": {"agree": 2, "disagree": 0, "too_close_to_tell": 1}, "mean_difference": -0.0367, "mean_absolute_difference_as_percent_of_the_mean_size": 12.1, "mean_absolute_difference_in_changes_between_members_as_percent_of_their_mean_size": 10.3}, "ωB97M-V against r²SCAN+rVV10": {"on_each_member's_sign": {"agree": 2, "disagree": 0}, "on_each_pair's_order": {"agree": 1, "disagree": 0}, "mean_difference": 0.15, "mean_absolute_difference_as_percent_of_the_mean_size": 37.5, "mean_absolute_difference_in_changes_between_members_as_percent_of_their_mean_size": 10.3}, "RPBE against r²SCAN+rVV10": {"on_each_member's_sign": {"agree": 3, "disagree": 0}, "on_each_pair's_order": {"agree": 2, "disagree": 0, "too_close_to_tell": 1}, "mean_difference": -0.02, "mean_absolute_difference_as_percent_of_the_mean_size": 8.8, "mean_absolute_difference_in_changes_between_members_as_percent_of_their_mean_size": 8.6}}}, {"quantity": "the saddle's energy from the gas, in eV", "methods_and_checks": ["Plane-wave PAW DFT on slabs in the DFT code, with no zero-point terms. A learned potential proposed the structures, r²SCAN+rVV10 converged them, and any other method is a single point on those. This sort of step missed our check against measurements. Against 3 measured activation energies of hydrides' and HCl's sticking on Si(001) and Ge(001), with zero-point terms added and the lowest of our mechanisms for each, r²SCAN+rVV10 was off by 0.33 eV on average (98% of their mean size), and too low in each. On the same structures the error was 0.26 eV (77%) in HSE06-D3(BJ), 0.21 eV (62%) in rev-vdW-DF2, 0.19 eV (57%) in RPBE. An apparent activation energy of sticking is only a rough measure of the saddle's energy from the gas. RPBE has no dispersion term, so can put a state that dispersion binds, as it does a large adsorbed molecule, far too high. The methods' agreement is therefore also counted without it."], "members": [{"member": "at an atom of a step's edge and a top atom bonded to it (bare C and bare Si)", "r²SCAN+rVV10": -0.41, "HSE06-D3(BJ)": -0.54, "rev-vdW-DF2": -0.33, "RPBE": 0.17, "ωB97M-V": -0.19}, {"member": "at an atom of a step's edge and the lower terrace's nearest (bare C and bare Si)", "r²SCAN+rVV10": -1.33, "HSE06-D3(BJ)": -1.72, "rev-vdW-DF2": -1.36, "RPBE": -0.6}, {"member": "at two neighbouring atoms of a step's edge (bare C and bare C)", "note": "Its own record lists a doubt.", "r²SCAN+rVV10": -1.34, "HSE06-D3(BJ)": -1.74, "rev-vdW-DF2": -1.5, "RPBE": -0.71, "ωB97M-V": -1.56}], "agreement": {"margin": 0.03, "all methods but RPBE": {"on_each_member's_sign": {"agree": 3, "disagree": 0}, "on_each_pair's_order": {"agree": 2, "disagree": 0, "too_close_to_tell": 1}}, "all methods": {"on_each_member's_sign": {"agree": 2, "disagree": 1}, "on_each_pair's_order": {"agree": 2, "disagree": 0, "too_close_to_tell": 1}}, "HSE06-D3(BJ) against r²SCAN+rVV10": {"on_each_member's_sign": {"agree": 3, "disagree": 0}, "on_each_pair's_order": {"agree": 2, "disagree": 0, "too_close_to_tell": 1}, "mean_difference": -0.307, "mean_absolute_difference_as_percent_of_the_mean_size": 29.9, "mean_absolute_difference_in_changes_between_members_as_percent_of_their_mean_size": 29.0}, "rev-vdW-DF2 against r²SCAN+rVV10": {"on_each_member's_sign": {"agree": 3, "disagree": 0}, "on_each_pair's_order": {"agree": 2, "disagree": 0, "too_close_to_tell": 1}, "mean_difference": -0.0367, "mean_absolute_difference_as_percent_of_the_mean_size": 8.8, "mean_absolute_difference_in_changes_between_members_as_percent_of_their_mean_size": 25.8}, "ωB97M-V against r²SCAN+rVV10": {"on_each_member's_sign": {"agree": 2, "disagree": 0}, "on_each_pair's_order": {"agree": 1, "disagree": 0}, "mean_difference": 0.0, "mean_absolute_difference_as_percent_of_the_mean_size": 25.1, "mean_absolute_difference_in_changes_between_members_as_percent_of_their_mean_size": 47.3}, "RPBE against r²SCAN+rVV10": {"on_each_member's_sign": {"agree": 2, "disagree": 1}, "on_each_pair's_order": {"agree": 2, "disagree": 0, "too_close_to_tell": 1}, "mean_difference": 0.647, "mean_absolute_difference_as_percent_of_the_mean_size": 63.0, "mean_absolute_difference_in_changes_between_members_as_percent_of_their_mean_size": 16.1}}}, {"quantity": "the adsorption energy, in eV", "methods_and_checks": ["Plane-wave PAW DFT on slabs in the DFT code, with no zero-point terms. A learned potential proposed the structures, r²SCAN+rVV10 converged them, and any other method is a single point on those. This sort of step missed our check against measurements. Against 3 measured activation energies of hydrides' and HCl's sticking on Si(001) and Ge(001), with zero-point terms added and the lowest of our mechanisms for each, r²SCAN+rVV10 was off by 0.33 eV on average (98% of their mean size), and too low in each. On the same structures the error was 0.26 eV (77%) in HSE06-D3(BJ), 0.21 eV (62%) in rev-vdW-DF2, 0.19 eV (57%) in RPBE. An apparent activation energy of sticking is only a rough measure of the saddle's energy from the gas. RPBE has no dispersion term, so can put a state that dispersion binds, as it does a large adsorbed molecule, far too high. The methods' agreement is therefore also counted without it."], "members": [{"member": "at an atom of a step's edge and a top atom bonded to it (bare C and bare Si)", "r²SCAN+rVV10": -1.09, "HSE06-D3(BJ)": -1.23, "rev-vdW-DF2": -0.96, "RPBE": -0.48, "ωB97M-V": -1.06}, {"member": "at an atom of a step's edge and the lower terrace's nearest (bare C and bare Si)", "r²SCAN+rVV10": -1.44, "HSE06-D3(BJ)": -1.82, "rev-vdW-DF2": -1.47, "RPBE": -0.71}, {"member": "at two neighbouring atoms of a step's edge (bare C and bare C)", "note": "Its own record lists a doubt.", "r²SCAN+rVV10": -1.46, "HSE06-D3(BJ)": -1.84, "rev-vdW-DF2": -1.56, "RPBE": -0.79, "ωB97M-V": -1.8}], "agreement": {"margin": 0.03, "all methods but RPBE": {"on_each_member's_sign": {"agree": 3, "disagree": 0}, "on_each_pair's_order": {"agree": 2, "disagree": 0, "too_close_to_tell": 1}}, "all methods": {"on_each_member's_sign": {"agree": 3, "disagree": 0}, "on_each_pair's_order": {"agree": 2, "disagree": 0, "too_close_to_tell": 1}}, "HSE06-D3(BJ) against r²SCAN+rVV10": {"on_each_member's_sign": {"agree": 3, "disagree": 0}, "on_each_pair's_order": {"agree": 2, "disagree": 0, "too_close_to_tell": 1}, "mean_difference": -0.3, "mean_absolute_difference_as_percent_of_the_mean_size": 22.6, "mean_absolute_difference_in_changes_between_members_as_percent_of_their_mean_size": 64.9}, "rev-vdW-DF2 against r²SCAN+rVV10": {"on_each_member's_sign": {"agree": 3, "disagree": 0}, "on_each_pair's_order": {"agree": 2, "disagree": 0, "too_close_to_tell": 1}, "mean_difference": 0.0, "mean_absolute_difference_as_percent_of_the_mean_size": 6.5, "mean_absolute_difference_in_changes_between_members_as_percent_of_their_mean_size": 62.2}, "ωB97M-V against r²SCAN+rVV10": {"on_each_member's_sign": {"agree": 2, "disagree": 0}, "on_each_pair's_order": {"agree": 1, "disagree": 0}, "mean_difference": -0.155, "mean_absolute_difference_as_percent_of_the_mean_size": 14.5, "mean_absolute_difference_in_changes_between_members_as_percent_of_their_mean_size": 100.0}, "RPBE against r²SCAN+rVV10": {"on_each_member's_sign": {"agree": 3, "disagree": 0}, "on_each_pair's_order": {"agree": 2, "disagree": 0, "too_close_to_tell": 1}, "mean_difference": 0.67, "mean_absolute_difference_as_percent_of_the_mean_size": 50.4, "mean_absolute_difference_in_changes_between_members_as_percent_of_their_mean_size": 32.4}}}, {"quantity": "the reaction energy, in eV", "methods_and_checks": ["Plane-wave PAW DFT on slabs in the DFT code, with no zero-point terms. A learned potential proposed the structures, r²SCAN+rVV10 converged them, and any other method is a single point on those. This sort of step missed our check against measurements. Against 3 measured activation energies of hydrides' and HCl's sticking on Si(001) and Ge(001), with zero-point terms added and the lowest of our mechanisms for each, r²SCAN+rVV10 was off by 0.33 eV on average (98% of their mean size), and too low in each. On the same structures the error was 0.26 eV (77%) in HSE06-D3(BJ), 0.21 eV (62%) in rev-vdW-DF2, 0.19 eV (57%) in RPBE. An apparent activation energy of sticking is only a rough measure of the saddle's energy from the gas. RPBE has no dispersion term, so can put a state that dispersion binds, as it does a large adsorbed molecule, far too high. The methods' agreement is therefore also counted without it."], "members": [{"member": "at an atom of a step's edge and a top atom bonded to it (bare C and bare Si)", "r²SCAN+rVV10": -3.18, "HSE06-D3(BJ)": -3.35, "rev-vdW-DF2": -3.0, "RPBE": -2.49, "ωB97M-V": -3.23}, {"member": "at an atom of a step's edge and the lower terrace's nearest (bare C and bare Si)", "r²SCAN+rVV10": -3.53, "HSE06-D3(BJ)": -3.97, "rev-vdW-DF2": -3.5, "RPBE": -2.71}, {"member": "at two neighbouring atoms of a step's edge (bare C and bare C)", "note": "Its own record lists a doubt.", "r²SCAN+rVV10": -3.41, "HSE06-D3(BJ)": -3.84, "rev-vdW-DF2": -3.55, "RPBE": -2.77, "ωB97M-V": -3.93}], "agreement": {"margin": 0.03, "all methods but RPBE": {"on_each_member's_sign": {"agree": 3, "disagree": 0}, "on_each_pair's_order": {"agree": 2, "disagree": 1}}, "all methods": {"on_each_member's_sign": {"agree": 3, "disagree": 0}, "on_each_pair's_order": {"agree": 2, "disagree": 1}}, "HSE06-D3(BJ) against r²SCAN+rVV10": {"on_each_member's_sign": {"agree": 3, "disagree": 0}, "on_each_pair's_order": {"agree": 3, "disagree": 0}, "mean_difference": -0.347, "mean_absolute_difference_as_percent_of_the_mean_size": 10.3, "mean_absolute_difference_in_changes_between_members_as_percent_of_their_mean_size": 77.1}, "rev-vdW-DF2 against r²SCAN+rVV10": {"on_each_member's_sign": {"agree": 3, "disagree": 0}, "on_each_pair's_order": {"agree": 2, "disagree": 1}, "mean_difference": 0.0233, "mean_absolute_difference_as_percent_of_the_mean_size": 3.5, "mean_absolute_difference_in_changes_between_members_as_percent_of_their_mean_size": 91.4}, "ωB97M-V against r²SCAN+rVV10": {"on_each_member's_sign": {"agree": 2, "disagree": 0}, "on_each_pair's_order": {"agree": 1, "disagree": 0}, "mean_difference": -0.285, "mean_absolute_difference_as_percent_of_the_mean_size": 8.6, "mean_absolute_difference_in_changes_between_members_as_percent_of_their_mean_size": 204.3}, "RPBE against r²SCAN+rVV10": {"on_each_member's_sign": {"agree": 3, "disagree": 0}, "on_each_pair's_order": {"agree": 2, "disagree": 1}, "mean_difference": 0.717, "mean_absolute_difference_as_percent_of_the_mean_size": 21.2, "mean_absolute_difference_in_changes_between_members_as_percent_of_their_mean_size": 51.4}}}]}